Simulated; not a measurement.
{"material": "amorphous SiO₂/largely crystalline HfO₂ with an oxide layer of 75% V and 25% Ca", "family": "dipole layers between amorphous silica and largely crystalline hafnia", "design": {"dopant": "Ca", "codopant": "V", "share": 75}, "added_cations_1e14_per_cm2": {"Ca": 1.81, "V": 5.44}, "method": "Learned potentials made this structure. NEP89 quenched the two films, and PET-MAD relaxed them, and then, with every mass set to 25 u, melted the middle of the stack at 5000 K, held it at 3200 K for 4.5 ps, cooled it to 1400 K in 9 ps and then to 100 K, and relaxed it. r²SCAN at 500 eV (PAW, Γ point, dipole correction) then relaxed it for up to 12 steps, towards 0.12 eV/Å. Atoms tagged 0 stayed where the potentials put them, and those tagged 2 moved as one body. The undoped stacks' and crystalline oxides' values were calculated beforehand in the DFT code, with the same PAW files. A threshold shift is the vacuum step of a blank, which is the same stack with a layer of HfO₂, less this stack's.", "check_against_measurements": "This method missed its check: for six elements, differences between mean shifts were 0.32 V off, where 0.25 was allowed and predicting no change gives 0.44. That supports a large change's direction, and not its size. The other quantities are unchecked. No measured shift was compared for Ca. No measured shift was compared for V.", "limits": "There is no silicon channel, gate metal or fixed charge, and the layer was put at the interface by hand. The potentials have no explicit long-range electrostatics. PET-MAD's energies favour large dipoles more than r²SCAN's do, so it probably exaggerates differences between layers. The slab's free faces can set its gap. The melt's height is fixed by an assumed volume for each oxide, which the added thickness mostly repeats.", "note": "This is one small glass. Its step scatters from glass to glass by 0.6 to 1.2 V, depending on the layer, so only the mean of many is a prediction. A state's shares are as the DFT code divides it among the atoms, and another division would give other shares.", "zero_of_the_shifts": "The blank only adds HfO₂ to HfO₂, which should shift nothing, yet its vacuum step lies 0.26 ± 0.05 V from that of the stack with no layer, for an unknown cause. So the zero of these shifts is unsure by about that much, and those from the blank were mostly more negative than the measured ones.", "threshold_shift_of_all_cells_V": {"mean": -0.392, "standard_error": 0.072, "cells": 125, "mean_from_the_stack_with_no_layer": -0.116}, "r2SCAN": {"vacuum_step_hafnia_less_silica_eV": -1.692, "slab_gap_eV": 1.8, "highest_filled_state_shares": {"O": 0.95, "Si": 0.01, "Hf": 0.0, "V": 0.02, "Ca": 0.01}, "lowest_empty_state_shares": {"O": 0.27, "Si": 0.0, "Hf": 0.04, "V": 0.7, "Ca": 0.0}, "threshold_shift_V": -0.149, "largest_force_left_eV_per_angstrom": 0.116, "dopants": {"Ca": {"effective_coordination_number": 4.51, "oxygen_bond_angstrom": 2.318, "share_of_its_oxygens_on_Si": 0.56, "share_of_its_oxygens_on_Hf": 0.0}, "V": {"effective_coordination_number": 3.78, "oxygen_bond_angstrom": 1.706, "share_of_its_oxygens_on_Si": 0.17, "share_of_its_oxygens_on_Hf": 0.57}}, "Si_O_Si_bridges": 44, "oxygens_on_one_Si": 8, "O_O_bonds": 0}, "structure_from_the_learned_potentials": {"cell_angstrom": [10.5, 10.5, 30.0], "elements": "O Si O Si O O Si Si O Si O Si O O O O Si O O O O Si Si O O O Si O O O O O Si O O O O Si O O O O Si O O Si Si Si O O O Si O O Si O O O O O O Si Si O O O O O Si Si Si Si O Hf O O Hf O O O Hf Hf O O O Hf O Hf O Hf O O Hf O O O O Hf O O O O O Hf Hf O O Hf Hf O O Hf Hf O Hf O O Hf O O O O O O O O Hf O Hf O Hf O O O O O O Hf O O O Hf Hf Hf V O O O O O O V O O Ca Ca V V O O O O V O O O O V O", "tags": "0011100001111100010101111001100101010111011010111111001101100000000000111122222221121211112122221211111121212222222221211112222111221212111121111111111111111111111111111", "positions_angstrom": [[10.264, 2.8, 5.52], [2.263, 7.018, 7.065], [9.056, 5.998, 16.034], [9.13, 0.571, 13.652], [3.794, 8.034, 10.786], [3.798, 2.827, 8.31], [10.419, 5.594, 7.56], [8.931, 3.667, 6.029], [3.517, 6.931, 6.062], [9.455, 10.35, 16.453], [4.995, 10.276, 10.9], [4.181, 2.821, 9.866], [6.241, 5.676, 18.941], [2.647, 9.799, 12.372], [2.628, 7.058, 8.645], [5.298, 7.05, 7.886], [6.586, 6.3, 8.478], [7.705, 10.357, 13.533], [7.691, 7.498, 8.543], [8.927, 6.133, 10.55], [1.378, 5.684, 6.882], [1.201, 0.055, 12.391], [4.104, 9.258, 11.808], [7.697, 3.58, 10.92], [0.568, 0.238, 10.916], [4.754, 1.205, 6.368], [3.985, 2.627, 6.705], [7.455, 0.756, 10.54], [1.501, 1.543, 12.921], [5.816, 10.239, 8.339], [1.142, 0.468, 6.151], [10.432, 10.105, 13.294], [9.658, 3.0, 8.591], [3.462, 2.99, 13.653], [2.437, 2.69, 6.157], [1.94, 3.908, 11.811], [10.167, 6.987, 8.337], [7.544, 5.223, 11.081], [4.102, 4.343, 10.393], [5.003, 8.813, 13.066], [7.506, 3.908, 5.243], [1.172, 8.293, 10.557], [5.985, 0.494, 9.842], [3.308, 9.922, 7.461], [9.482, 2.241, 9.97], [5.055, 7.336, 6.298], [0.347, 9.517, 9.918], [9.019, 7.384, 9.443], [6.447, 5.695, 9.971], [8.973, 1.808, 12.542], [9.356, 8.91, 9.866], [3.153, 5.034, 11.535], [1.452, 8.335, 6.557], [1.031, 9.946, 8.557], [2.449, 7.419, 10.182], [3.345, 1.964, 11.003], [5.306, 8.948, 6.075], [2.037, 6.048, 10.912], [7.419, 5.441, 12.617], [5.923, 6.235, 5.433], [10.247, 4.506, 8.743], [1.723, 9.815, 7.135], [6.281, 4.722, 6.004], [6.855, 5.044, 7.494], [4.933, 3.802, 6.076], [8.547, 2.899, 7.412], [9.44, 5.187, 6.339], [0.447, 2.175, 8.006], [0.943, 2.064, 6.436], [4.836, 10.209, 7.033], [2.608, 2.527, 12.343], [8.303, 2.067, 11.063], [4.0, 7.856, 20.383], [7.661, 9.531, 19.306], [0.645, 6.439, 24.694], [0.64, 8.881, 24.755], [9.394, 2.493, 24.332], [2.39, 6.488, 22.735], [4.14, 6.438, 24.692], [2.391, 1.241, 22.751], [2.39, 7.734, 24.324], [3.971, 3.879, 19.507], [0.693, 0.071, 21.186], [9.391, 9.213, 22.942], [8.265, 2.551, 20.584], [5.893, 2.493, 24.333], [4.192, 0.065, 20.976], [5.851, 1.43, 20.695], [10.203, 7.041, 13.634], [2.274, 0.919, 17.361], [5.888, 6.492, 22.734], [7.614, 7.88, 20.868], [0.644, 5.076, 23.217], [2.391, 3.959, 22.936], [7.642, 8.881, 24.757], [0.642, 3.638, 24.752], [2.727, 2.311, 18.829], [9.391, 7.737, 24.325], [7.461, 0.092, 21.097], [6.04, 8.318, 18.954], [7.69, 5.311, 21.09], [4.125, 6.948, 17.278], [2.541, 5.272, 19.059], [2.24, 6.622, 20.573], [4.142, 10.327, 23.233], [9.527, 0.426, 19.512], [9.394, 6.489, 22.738], [9.405, 6.814, 20.668], [7.643, 10.329, 23.235], [5.893, 3.963, 22.938], [7.643, 1.196, 24.71], [2.392, 2.491, 24.333], [0.642, 10.328, 23.234], [9.395, 3.959, 22.934], [7.645, 5.075, 23.214], [0.645, 1.194, 24.71], [4.14, 8.879, 24.753], [4.359, 9.475, 19.028], [4.143, 1.193, 24.709], [9.333, 8.298, 19.099], [1.005, 7.229, 15.97], [0.646, 4.729, 17.269], [0.511, 2.472, 20.588], [5.893, 9.217, 22.946], [7.645, 3.638, 24.748], [5.892, 1.245, 22.751], [5.891, 7.735, 24.324], [2.144, 2.321, 15.981], [5.851, 6.911, 20.576], [7.314, 8.299, 11.635], [4.141, 5.075, 23.216], [2.391, 9.214, 22.942], [0.909, 4.108, 14.25], [9.392, 1.24, 22.752], [1.715, 7.687, 18.706], [7.64, 6.44, 24.688], [4.202, 5.337, 21.02], [2.403, 1.325, 20.667], [9.154, 5.637, 18.946], [5.938, 3.129, 19.55], [4.141, 3.636, 24.749], [7.664, 4.125, 19.468], [0.535, 9.286, 19.451], [2.205, 6.247, 17.278], [5.339, 5.701, 17.349], [2.924, 5.07, 15.698], [5.585, 2.064, 9.76], [6.267, 5.636, 16.032], [0.628, 7.968, 20.962], [0.436, 10.449, 17.254], [9.461, 8.914, 15.641], [2.341, 3.68, 14.916], [9.372, 0.962, 15.235], [7.258, 7.762, 14.231], [5.738, 6.092, 13.834], [0.036, 5.27, 12.309], [9.513, 4.977, 17.358], [9.987, 7.331, 15.223], [8.526, 3.616, 17.609], [4.002, 2.556, 21.037], [8.221, 10.266, 17.466], [0.582, 5.466, 21.1], [9.67, 1.506, 20.82], [4.581, 4.202, 17.545], [3.91, 5.63, 12.749], [2.309, 10.34, 19.25], [5.883, 0.322, 19.046], [6.857, 8.854, 13.074], [3.755, 10.193, 17.221]]}, "structure_after_r2SCAN": {"cell_angstrom": [10.5, 10.5, 30.0], "elements": "O Si O Si O O Si Si O Si O Si O O O O Si O O O O Si Si O O O Si O O O O O Si O O O O Si O O O O Si O O Si Si Si O O O Si O O Si O O O O O O Si Si O O O O O Si Si Si Si O Hf O O Hf O O O Hf Hf O O O Hf O Hf O Hf O O Hf O O O O Hf O O O O O Hf Hf O O Hf Hf O O Hf Hf O Hf O O Hf O O O O O O O O Hf O Hf O Hf O O O O O O Hf O O O Hf Hf Hf V O O O O O O V O O Ca Ca V V O O O O V O O O O V O", "tags": "0011100001111100010101111001100101010111011010111111001101100000000000111122222221121211112122221211111121212222222221211112222111221212111121111111111111111111111111111", "positions_angstrom": [[10.264, 2.8, 5.52], [2.263, 7.018, 7.065], [8.911, 6.005, 16.073], [9.049, 0.528, 13.663], [3.808, 8.295, 10.687], [3.798, 2.827, 8.31], [10.419, 5.594, 7.56], [8.931, 3.667, 6.029], [3.517, 6.931, 6.062], [9.238, 10.36, 16.518], [4.982, 10.476, 10.887], [4.223, 2.912, 9.85], [5.978, 5.685, 19.037], [2.6, 10.005, 12.309], [2.628, 7.058, 8.645], [5.298, 7.05, 7.886], [6.586, 6.3, 8.478], [7.748, 10.128, 13.453], [7.691, 7.498, 8.543], [8.99, 6.141, 10.499], [1.378, 5.684, 6.882], [1.134, 0.204, 12.354], [4.066, 9.478, 11.767], [7.62, 3.549, 10.88], [0.435, 0.244, 10.907], [4.754, 1.205, 6.368], [3.985, 2.627, 6.705], [7.472, 0.76, 10.464], [1.369, 1.742, 12.742], [5.816, 10.239, 8.339], [1.142, 0.468, 6.151], [10.471, 10.228, 13.379], [9.658, 3.0, 8.591], [3.323, 2.984, 13.813], [2.437, 2.69, 6.157], [2.064, 4.115, 11.912], [10.167, 6.987, 8.337], [7.667, 5.199, 11.041], [4.115, 4.46, 10.278], [4.905, 9.092, 13.078], [7.506, 3.908, 5.243], [1.161, 8.304, 10.531], [5.99, 0.573, 9.789], [3.308, 9.922, 7.461], [9.497, 2.291, 10.003], [5.055, 7.336, 6.298], [0.317, 9.516, 9.905], [9.026, 7.391, 9.414], [6.515, 5.701, 9.995], [8.84, 1.766, 12.568], [9.328, 8.907, 9.87], [3.348, 5.139, 11.561], [1.452, 8.335, 6.557], [1.031, 9.946, 8.557], [2.508, 7.527, 10.167], [3.42, 2.134, 11.07], [5.306, 8.948, 6.075], [2.274, 6.252, 11.094], [7.884, 5.321, 12.606], [5.923, 6.235, 5.433], [10.247, 4.506, 8.743], [1.723, 9.815, 7.135], [6.281, 4.722, 6.004], [6.855, 5.044, 7.494], [4.933, 3.802, 6.076], [8.547, 2.899, 7.412], [9.44, 5.187, 6.339], [0.447, 2.175, 8.006], [0.943, 2.064, 6.436], [4.836, 10.209, 7.033], [2.607, 2.668, 12.373], [8.282, 2.063, 11.048], [3.775, 7.898, 20.494], [7.431, 9.573, 19.387], [0.42, 6.5, 24.791], [0.415, 8.941, 24.852], [9.17, 2.554, 24.43], [2.166, 6.549, 22.832], [3.916, 6.498, 24.789], [2.167, 1.301, 22.848], [2.166, 7.795, 24.421], [3.771, 3.916, 19.612], [0.465, 0.117, 21.284], [9.166, 9.274, 23.039], [8.09, 2.627, 20.682], [5.669, 2.553, 24.43], [3.967, 0.11, 21.076], [5.62, 1.458, 20.789], [10.096, 7.136, 13.718], [2.05, 0.929, 17.464], [5.664, 6.553, 22.832], [7.386, 7.933, 20.962], [0.419, 5.136, 23.314], [2.167, 4.019, 23.033], [7.418, 8.942, 24.854], [0.418, 3.698, 24.849], [2.525, 2.341, 18.924], [9.167, 7.797, 24.423], [7.252, 0.156, 21.18], [5.814, 8.349, 19.06], [7.464, 5.366, 21.174], [3.952, 6.923, 17.313], [2.356, 5.312, 19.157], [2.02, 6.662, 20.666], [3.917, 10.388, 23.33], [9.322, 0.491, 19.596], [9.17, 6.549, 22.835], [9.176, 6.864, 20.765], [7.418, 10.389, 23.333], [5.669, 4.024, 23.035], [7.419, 1.256, 24.807], [2.168, 2.551, 24.43], [0.417, 10.388, 23.331], [9.171, 4.019, 23.031], [7.421, 5.136, 23.312], [0.421, 1.254, 24.807], [3.915, 8.94, 24.851], [4.132, 9.509, 19.126], [3.919, 1.254, 24.806], [9.112, 8.348, 19.209], [0.86, 7.29, 16.073], [0.435, 4.76, 17.432], [0.315, 2.52, 20.7], [5.668, 9.278, 23.043], [7.421, 3.698, 24.845], [5.668, 1.305, 22.848], [5.667, 7.796, 24.421], [1.86, 2.293, 16.061], [5.629, 6.948, 20.672], [7.054, 8.047, 11.705], [3.917, 5.135, 23.314], [2.166, 9.274, 23.04], [0.724, 4.093, 14.276], [9.168, 1.3, 22.849], [1.528, 7.723, 18.8], [7.416, 6.501, 24.785], [3.989, 5.382, 21.13], [2.181, 1.376, 20.761], [8.899, 5.72, 19.007], [5.734, 3.154, 19.666], [3.917, 3.697, 24.846], [7.449, 4.159, 19.558], [0.323, 9.316, 19.542], [2.029, 6.268, 17.371], [5.144, 5.66, 17.417], [2.673, 5.032, 15.809], [5.628, 2.152, 9.703], [6.168, 5.499, 16.175], [0.413, 8.012, 21.052], [0.206, 10.464, 17.333], [9.248, 8.907, 15.732], [2.12, 3.645, 15.005], [9.146, 0.934, 15.267], [6.931, 7.622, 14.322], [6.132, 5.602, 13.906], [-0.052, 5.348, 12.411], [9.305, 5.014, 17.452], [9.852, 7.357, 15.311], [8.332, 3.642, 17.724], [3.772, 2.608, 21.145], [8.009, 10.29, 17.543], [0.353, 5.511, 21.182], [9.469, 1.556, 20.912], [4.365, 4.18, 17.629], [4.324, 5.513, 12.714], [2.082, 10.381, 19.354], [5.652, 0.357, 19.138], [6.691, 8.726, 13.119], [3.531, 10.212, 17.326]]}, "run_times": ["melt and quench of 2 cells with the learned potential PET-MAD, 64 runs (169 atoms): 3,159 to 12,857 s each on 4 vCPUs (AMD EPYC, Intel Xeon).", "r²SCAN relaxation, 128 runs (169 atoms): 112 to 1,063 s each on 16 vCPUs (AMD EPYC, Intel Xeon).", "HSE06 single point, 4 runs (169 atoms): 953 to 1,256 s each on 16 vCPUs (AMD EPYC, Intel Xeon)."]}